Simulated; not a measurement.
{"formula": "Li2PbThSe4", "space_group": "P2/m", "property": "band gap", "method": {"name": "HSE06, without phonons or spin–orbit coupling, but for the values that name the coupling", "program": "dft", "known_error": "In our tests on 150 semiconductors to which it gave 1 to 4 eV, HSE06 missed the measured gap by 0.3 eV on average, and was up to about 1 eV too narrow in ionic ones."}, "notes": ["HSE06's band edges were sought on its k-mesh, at points where the ground state's bands lie at or near their edges, and where its own levels pointed to a narrower gap. So a place that symmetry doesn't fix is usually taken from those bands, and is only rough.", "The change that spin–orbit coupling makes to the gap is from HSE06 made self-consistent with it.", "Coordinates of k are in the reciprocal axes of the conventional cell."], "values": {"band_gap_eV": 1.74, "gap_type": "indirect", "valence_top_at": "near k = (0.03, 0.11, −0.51)", "conduction_bottom_at": "Γ", "least_direct_gap_eV": 2.05, "least_direct_gap_at": "zone-boundary point k = (0.5, 0, −0.5)", "band_gap_with_spin_orbit_eV": 1.71, "least_direct_gap_with_spin_orbit_eV": 2.02}, "structure": {"cell": {"a": 6.873, "b": 4.225, "c": 7.35, "beta": 110.06}, "sites": [["Li", "1a", 0, 0, 0], ["Li", "1f", 0, 0.5, 0.5], ["Pb", "1e", 0.5, 0.5, 0], ["Th", "1g", 0.5, 0, 0.5], ["Se", "2m", 0.2367, 0, 0.731], ["Se", "2n", 0.2395, 0.5, 0.2582]], "relaxed_in": "r²SCAN+rVV10", "starting_structure": "a calculated one from the Alexandria database"}, "ground_state": {"method": "r²SCAN+rVV10", "program": "dft", "energy_above_hull_meV_per_atom": 39, "band_gap_eV": 1.49, "band_gap_with_spin_orbit_eV": 1.47, "magnetic_order": "none"}, "run_times": {"this_property": ["HSE06 single point with band energies, 2 runs (8 atoms): 5 s (16 k-points, bands at 1 k-point) and 28 s (80 k-points, bands at 4 k-points) on 16 vCPUs.", "HSE06+SOC single point with band energies (8 atoms, 16 k-points, bands at 1 k-point): 45 s on 16 vCPUs (AMD EPYC).", "Together these used 21 vCPU-minutes."]}}